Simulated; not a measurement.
{"formula": "Sr2MgIn3Sn4", "space_group": "P-4m2", "property": "optical response and colour of a metal", "method": {"name": "r²SCAN", "program": "dft", "known_error": "In our tests on 21 metals, its reflectance near 633 nm missed the measured one by 4 percentage points in the median, but by 19 to 28 in copper, TiN and AuAl₂, and in an earlier test by 38 in VN."}, "notes": ["The spectrum is that of independent particles, without local fields or spin–orbit coupling. The free electrons' damping isn't calculated, but taken as 0.1 eV. The transitions between bands are smeared by 0.1 eV, and their lifetimes, which would smooth peaks and dips, are left out.", "A reflectance is a flat surface's at normal incidence, and the colour is that of its mirror reflection in daylight. They and ε are means over polarisations. The film is free-standing and has that mean ε, and the sunlight is AM1.5G. The sphere is far smaller than the wavelength, and a value for a range is a mean over photon energy.", "The lowest plasmon is taken as the first energy at which ε₁ rises through zero with an ε₂ under 2, or under 5 if that zero is sharp. The strongest peak of energy loss can lie far higher. Over 8 eV ε₁ often grazes zero, so the plasmon can be many eV wide, and another zero could have counted. Its energy hasn't been tested against measurement.", "The remaining notes are on the crystal's structure and ground state.", "r²SCAN puts grey tin, the reference for Sn, about 0.1 eV per atom too far below white tin, the metal (against the real difference in Mehl et al., arXiv:2010.07168). So a metal's formation energy can be about 0.1 eV too high for each Sn atom, as our fit to measured intermetallics also finds, with a wide scatter. That changes its energy above the hull only where elemental Sn is a competing phase."], "structure": {"cell": {"a": 5.202, "c": 11.191}, "sites": [["Sr", "2g", 0, 0.5, 0.257], ["Mg", "1a", 0, 0, 0], ["In", "1b", 0.5, 0.5, 0], ["In", "2g", 0, 0.5, 0.6245], ["Sn", "1c", 0.5, 0.5, 0.5], ["Sn", "1d", 0, 0, 0.5], ["Sn", "2g", 0, 0.5, 0.8751]], "relaxed_in": "r²SCAN", "starting_structure": "a calculated one from the Alexandria database"}, "values": {"unscreened_plasma_energy_of_free_electrons_eV": 4.96, "least_unscreened_plasma_energy_over_polarisations_eV": 1.59, "polarisation_of_plasmon_and_onset": "across c", "lowest_plasmon_eV": 11.38, "interband_onset_eV": null, "reflectance_percent": {"450 nm": 61, "550 nm": 62, "633 nm": 57, "650 nm": 56}, "permittivity_at_633_nm": {"ε1": 9.1, "ε2": 28}, "interband_ε2": {"0.5 eV": 38, "0.75 eV": 20, "1 eV": 16, "1.25 eV": 15, "1.5 eV": 16, "2 eV": 29, "3 eV": 17, "5 eV": 3.9}, "colour_CIELAB": {"L*": 82, "a*": -2, "b*": -1, "C*": 2}, "sunlight_absorbed_by_an_opaque_piece_percent": 39, "daylight_through_a_10_nm_film_percent": 15, "width_of_hyperbolic_range_eV": 0.31, "absorption_of_a_small_sphere_in_water_um2_per_um3": {"400 to 700 nm": 12, "700 to 1350 nm": 5.1}, "mean_interband_ε2_from_800_to_2500_nm": 19}, "ground_state": {"method": "r²SCAN", "program": "dft", "energy_above_hull_meV_per_atom": 85, "magnetic_order": "none"}, "notes_on_the_results": {"notes": ["The free electrons' plasma energy is 4.96 eV (6.0 across c and 1.6 along c). The plasmon is given for light polarised across c, where the crystal conducts best. That polarisation's ε₁ first rises through zero at 1.60 eV, but with an ε₂ of 18 that is too damped to count as a plasmon. The lowest zero that is sharp, or has little loss, is the plasmon at 11.38 eV.", "Up to 8 eV, the mean ε₂ of the transitions between bands has a local peak of 31 at 2.1 eV. For light polarised across c, the ε₂ of the transitions between bands is already over 1 at 0.3 eV, the lowest energy that is looked at, so no onset is given. A clear window, in which it stays under 1 just above the plasmon, is looked for only where the plasmon lies under 5 eV.", "At 633 nm, depending on the polarisation, it reflects 56% across c and 59% along c, a contrast of 2 points by the unrounded values.", "The absorption of a small sphere of it in water has no strong, clear peak between 0.5 and 5 eV, but rises to 124 μm² per μm³ by 5 eV. The sphere's plasmon needs ε₁ near −3.5 and a small ε₂.", "From 0.73 eV to 1.04 eV the crystal is hyperbolic: ε₁ is negative for one polarisation and positive for another, and in both larger in size than ε₂. The loss matters least at 0.84 eV, where ε is −40 + 28i across c and 16 + 11i along c. Its lower end is set by the positive ε₁, and just beyond it ε is 15 + 15i along c. Its upper end is set by the negative ε₁, and just beyond it ε is −23 + 23i across c."]}, "run_times": {"this_property": ["r²SCAN single point with independent-particle optics (10 atoms, 196 k-points, 98-point k-mesh for the optics, 156 bands, k·p interpolation between the k-points): 2.6 min on 4 vCPUs (Intel Xeon)."]}}